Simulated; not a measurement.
{"material": "amorphous Si₅₃Al₄₇ oxynitride with 22% N", "nominal_atomic_percent": {"Al": 18.15, "N": 13.51, "O": 47.89, "Si": 20.46}, "how_its_cells_were_made": "The learned potential PET-MAD-S 1.6 cooled 6 melts of about 101 atoms (starting temperature 3700 to 4200 K) at 82 to 92 K/ps, with its pressure corrected to DFT's, to 45% of their starting temperature, and then to 300 K in a few ps. VASP, in r²SCAN+rVV10 without spin, then relaxed each glass's atoms and volume at 0 K. Springs kept the hot anions from pairing. So fast a quench leaves more disorder than a real glass has, and the composition may really crystallise or unmix.", "cell": "Number 2 of 6. One cell's values scatter about the glass's.", "atoms_in_the_cell": {"Al": 19, "N": 13, "O": 49, "Si": 20}, "structure": {"method": "A learned potential's quench, last relaxed in r²SCAN+rVV10 by our DFT code.", "cubic_cell_side_angstrom": 10.663, "positions_angstrom": {"Al": [[8.84, 5.41, 5.13], [10.15, 9.94, 1.06], [3.39, 1.43, 6.84], [4.41, 4.74, 2.34], [3.26, 2.23, 3.84], [0.59, 1.94, 10.17], [3.7, 7.74, 5.71], [2.21, 9.79, 10.21], [2.55, 6.0, 4.0], [9.02, 0.65, 8.91], [1.21, 10.0, 6.21], [4.72, 8.66, 0.97], [4.49, 4.31, 5.56], [2.68, 4.2, 8.18], [0.42, 7.05, 5.44], [8.61, 4.28, 1.59], [5.41, 7.14, 8.77], [8.71, 8.4, 4.0], [6.57, 5.83, 0.2]], "N": [[9.63, 6.86, 4.13], [0.61, 3.65, 6.58], [1.6, 0.98, 6.92], [4.41, 0.32, 8.04], [5.83, 2.86, 8.81], [2.94, 1.47, 2.23], [0.23, 0.6, 2.19], [1.77, 5.86, 7.86], [0.89, 5.28, 4.39], [1.39, 2.57, 3.93], [2.49, 8.7, 8.83], [9.36, 3.71, 4.66], [4.7, 7.97, 7.41]], "O": [[4.36, 3.66, 3.86], [3.72, 4.37, 9.53], [3.82, 5.89, 5.29], [1.13, 9.0, 0.69], [5.64, 9.51, 2.12], [10.09, 2.08, 8.57], [0.91, 7.14, 2.38], [6.33, 10.42, 4.48], [10.31, 4.8, 8.97], [8.04, 4.36, 7.95], [6.08, 5.53, 9.0], [9.07, 8.74, 0.2], [8.46, 8.25, 8.19], [6.8, 2.36, 4.47], [8.14, 4.07, 10.57], [1.94, 6.61, 10.5], [7.23, 5.55, 4.49], [3.34, 7.91, 1.62], [9.92, 5.97, 6.55], [5.28, 6.19, 2.76], [7.06, 7.96, 3.48], [3.5, 3.31, 6.78], [9.07, 1.09, 4.25], [0.79, 2.84, 0.98], [4.3, 1.38, 5.17], [8.16, 2.86, 2.39], [4.52, 2.02, 0.16], [0.15, 8.47, 6.6], [4.64, 8.4, 4.42], [8.39, 8.87, 5.62], [5.62, 7.46, 10.52], [2.05, 7.5, 4.92], [9.32, 9.52, 2.82], [7.26, 0.56, 9.07], [5.41, 4.42, 0.74], [6.46, 1.29, 6.72], [2.83, 5.32, 2.43], [2.93, 9.42, 6.32], [10.08, 5.06, 1.93], [8.35, 6.38, 9.88], [10.08, 0.46, 10.33], [3.87, 10.11, 0.29], [9.55, 10.48, 7.48], [7.52, 5.81, 1.78], [2.08, 0.87, 10.38], [0.44, 10.12, 4.68], [1.65, 2.88, 8.83], [0.02, 7.52, 9.12], [5.9, 4.49, 6.51]], "Si": [[4.86, 3.42, 10.13], [6.42, 4.21, 7.96], [8.77, 4.85, 9.32], [6.0, 1.16, 5.19], [6.78, 6.33, 3.19], [1.87, 7.54, 1.17], [3.74, 9.35, 7.77], [9.25, 9.01, 6.95], [0.43, 3.67, 4.82], [1.62, 7.17, 9.0], [8.36, 2.52, 3.95], [1.22, 1.95, 2.29], [0.73, 2.26, 7.56], [3.43, 1.01, 0.72], [0.29, 5.09, 7.48], [10.17, 0.11, 3.58], [9.18, 7.82, 9.59], [10.66, 5.99, 3.06], [5.79, 9.13, 3.66], [5.98, 1.14, 8.28]]}}, "density": {"method": "The volume that VASP's r²SCAN+rVV10 gave after the learned potential's quench.", "known_error": "It was 4% from the measured density (root mean square) in 45 oxide glasses and dense films.", "g_per_cm3": 2.79}, "thermal_conductivity": {"method": "Calculated by the harmonic theory of Allen and Feldman, in r²SCAN+rVV10 without spin, by our plane-wave PAW DFT code. That relaxed the cell's atoms again at its volume, to 0.003 eV/Å, and found its force constants by perturbation theory, at 500 eV and Γ. They were interpolated to 4×4×4 wavevectors, with the long-ranged forces of the Born charges. A mode's diffusivity sums its couplings to the others by the heat flux, and we gave that sum's delta function a Gaussian's standard deviation of 1.6 meV, which is four spacings of the lower half of the modes. The modes have Bose–Einstein statistics, and the structure is frozen at every temperature. Anharmonicity, the long free paths of sound waves, any electrons' heat and a film's interfaces are left out.", "known_error": "It usually reads low, and it failed its check on films. For about 55 bulk oxide glasses at room temperature, it gave a median 0.8 of the measured value, and 0.65 to 1.1 for eight in ten. About a quarter of those were measured as diffusivities, which we multiplied by our own heat capacities. For 19 oxide and nitride films the median was 0.8 too, but that range was 0.5 to 1.6, and it predicted the changes between one laboratory's films no better than assuming none. In–Zn and In–Ga–Zn oxides read 0.45 to 0.75, and no oxide of Hf or Zr could be checked. Other temperatures are nearly unchecked, and the cold values can be much lower still, as Si₃N₄'s was at 100 K.", "at_300_k_w_per_m_k": 1.15, "along_x_y_and_z_at_300_k_w_per_m_k": [0.994, 1.2, 1.27], "by_temperature_w_per_m_k": {"100 K": 0.478, "150 K": 0.728, "200 K": 0.914, "250 K": 1.05, "300 K": 1.15, "400 K": 1.29, "500 K": 1.37, "600 K": 1.42}}, "dielectric_response": {"method": "Perturbation theory in r²SCAN+rVV10 by our DFT code, on a shifted 2×2×2 mesh, with the ions' part from the harmonic modes at Γ. One soft mode can dominate that part in a cell.", "known_error": "These weren't themselves checked against measurements. In 356 oxide cells both constants were a median 2% above those of a method in VASP, whose static constant erred by about 25% against measured oxides. That one was 1.6 to 1.8 times too high for five of nine films with much La or Zr, and only 0.4 to 0.6 of the four highest measured constants, those of Nb₂O₅, SrTa₂O₆, LaLuO₃ and a bismuth borate.", "electronic_dielectric_constant": 2.83, "static_dielectric_constant": 6.87, "mean_born_charges_e": {"Al": 2.74, "N": -2.13, "O": -1.79, "Si": 3.15}}, "run_times": ["r²SCAN+rVV10 relaxation, perturbation theory with a field and Allen–Feldman sums in our DFT code (101 atoms): 369 s on 16 vCPUs (AMD EPYC)."]}